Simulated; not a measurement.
{"formula": "KTlSnSe2", "space_group": "C2/m", "property": "band gap", "method": {"name": "HSE06, without phonons or spin–orbit coupling, but for the values that name the coupling", "program": "dft", "known_error": "In our tests on 150 semiconductors to which it gave 1 to 4 eV, HSE06 missed the measured gap by 0.3 eV on average, and was up to about 1 eV too narrow in ionic ones."}, "notes": ["HSE06's band edges were sought on its k-mesh, at points where the ground state's bands lie at or near their edges, and where its own levels pointed to a narrower gap. So a place that symmetry doesn't fix is usually taken from those bands, and is only rough.", "The change that spin–orbit coupling makes to the gap is from HSE06 made self-consistent with it.", "In our tests on 16 gaps under 4 eV, HSE06 with the coupling was 0.2 eV narrower than measured on average, and it can be 1 eV narrower in an ionic crystal.", "Coordinates of k are in the reciprocal axes of the conventional cell."], "values": {"band_gap_eV": 1.37, "gap_type": "indirect", "valence_top_at": "near k = (0.07, 0.11, 0.47)", "conduction_bottom_at": "zone-boundary point k = (1, 0, 0)", "least_direct_gap_eV": 1.6, "least_direct_gap_at": "near k = (0.07, 0, 0.36)", "band_gap_with_spin_orbit_eV": 1.32, "least_direct_gap_with_spin_orbit_eV": 1.55}, "structure": {"cell": {"a": 15.845, "b": 4.15, "c": 11.903, "beta": 123.32}, "sites": [["K", "4i", 0.2219, 0, 0.1835], ["Tl", "4i", 0.1033, 0, 0.4677], ["Sn", "4i", 0.4537, 0, 0.1122], ["Se", "4i", 0.1176, 0, 0.8129], ["Se", "4i", 0.3578, 0, 0.6802]], "relaxed_in": "r²SCAN+rVV10", "starting_structure": "a calculated one from the Alexandria database"}, "ground_state": {"method": "r²SCAN+rVV10", "program": "dft", "energy_above_hull_meV_per_atom": 52, "band_gap_eV": 1.07, "band_gap_with_spin_orbit_eV": 1.03, "magnetic_order": "none"}, "run_times": {"this_property": ["HSE06 single point with band energies, 2 runs (10 atoms): 20 s (24 k-points, bands at 3 k-points) and 24 s (54 k-points, bands at 6 k-points) on 16 vCPUs.", "HSE06+SOC single point with band energies (10 atoms, 24 k-points, bands at 3 k-points): 2.4 min on 32 vCPUs (Intel Xeon).", "Together these used 88 vCPU-minutes."]}}